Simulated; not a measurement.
{"formula": "RuSe2", "space_group": "Pa-3", "property": "point defect", "of": {"defect": "Sb on Se's site"}, "method": {"name": "DD-RSH-CAM supercell at one k-point, with the atoms held where r²SCAN left them after a search in PBEsol, and corrected for its size", "program": "VASP 6.6.1, with our DFT code for the band gap and the permittivities, and pydefect 0.10.1 for the correction", "known_error": "Four deep acceptors' levels were 0.4 to 1.2 eV deeper than measured."}, "notes": ["Charges from +1 to −1 were calculated, in a supercell of 48 atoms whose images lie 10.3 Å apart. There, at one mean-value k-point, away from Γ, VASP relaxed eight defect structures with PBEsol, and then, with r²SCAN, the best at each charge that the defect held. A relaxation stops, often at its first step in the second functional, once it is predicted to gain under 4 meV more in the first or 8 meV in the second, and that gain is counted. One that runs out of steps may have up to 50 meV left. The size correction (after Kumagai and Oba) uses a static permittivity of 21.", "Only the nearest neighbours are listed, so longer bonds may be left out."], "caution": "Some of these results are doubtful; see the notes after them.", "values": {"host_band_gap_eV": 1.2, "stable_charges": [0, -1], "transition_levels": [{"charges": "0/-1", "above_valence_band_eV": null, "below_conduction_band_eV": null}]}, "structure": {"cell": {"a": 5.971}, "sites": [["Ru", "4a", 0, 0, 0], ["Se", "8c", 0.3803, 0.3803, 0.3803]], "relaxed_in": "r²SCAN", "starting_structure": "a measured one from the Crystallography Open Database"}, "ground_state": {"method": "r²SCAN", "program": "our DFT code", "energy_above_hull_meV_per_atom": 0, "magnetic_order": "none"}, "notes_on_the_results": {"notes": ["VASP then ran DD-RSH-CAM on two of the defect's structures and on the perfect cell, with the atoms held. Those are the states that were stable in r²SCAN or might become so, and the hybrid hasn't tested any other charge. The valence-band top is the perfect cell's highest level, moved by r²SCAN's step from its k-point to the true top, and the gap of 1.2 eV is DD-RSH-CAM's by our DFT code. DD-RSH-CAM's share of exact exchange falls from 100% at short range to 6% at long range, which is the inverse of the crystal's electronic permittivity, and is half way between at 0.3 Å. Where a band edge is made of d levels whose shell isn't full, DD-RSH-CAM's gap can be far too wide: by 1 to 3 eV in the monoxides from MnO to NiO (Liu et al., 2020, J. Phys.: Condens. Matter 32, 015502). In our tests it is 0.7 eV too wide in TiO₂, whose shell is empty, and in LiCoO₂, whose cobalt has no moment, it is 6.5 eV where HSE06 gives 4.2.", "A carrier is widely spread in the hybrid. In so small a cell its exchange with itself and the size correction then make its level too deep, so that isn't settled. In our tests such acceptors came out 0.15 to 0.35 eV deeper than measured.", "As the Fermi level rises through the gap, the defect's charge goes from 0 to −1. (0/−1) isn't settled, and came out 0.49 eV above the valence-band top and 0.70 eV below the conduction-band bottom. No positive state was found to be stable in the gap.", "Counting from the valence-band top, the study from r²SCAN's energies, in HSE06's gap of 1.3 eV, has (0/−1) shallow, about 0.036 eV from the valence-band top by a hydrogen-like model.", "At a charge of −1, it has 1 Se at 2.55 Å and 3 Ru at 2.57 Å, where Se had 1 Se at 2.48 Å and 3 Ru at 2.49 Å. At a charge of 0, with one unpaired electron and 55% of the atoms' spin on three Ru and one Sb, it has 3 Ru at 2.55 to 2.59 Å and 1 Se at 2.56 Å, where Se had 1 Se at 2.48 Å and 3 Ru at 2.49 Å.", "At a charge of 0 a carrier has a wide orbital, which in so small a cell gains up to 0.12 eV too much by exchange with itself, so it may be bound that much less.", "The remaining notes are on the crystal's structure and ground state.", "At its size, the gap in r²SCAN is typically 20 to 40% too narrow, by our tests, and can be under half the real one."]}, "run_times": {"this_property": ["Our DFT code, r²SCAN DFPT permittivity and Born charges with their ground state (12 atoms, 108 k-points, further k-points of its own for the field's response): 21 s on 16 vCPUs (AMD EPYC).", "Our DFT code, RPA@r²SCAN dielectric matrix at one q-point with its ground state (12 atoms, 4 k-points, 888 empty bands, 150 eV screening cutoff): 20 s on 16 vCPUs (AMD EPYC).", "Our DFT code, DD-RSH-CAM single point (12 atoms, 5×5×5 k-mesh): 89 s on 16 vCPUs (Intel Xeon).", "Our DFT code, r²SCAN single point (12 atoms, 54 k-points): 4 s on 4 vCPUs (AMD EPYC).", "Our DFT code, HSE06 single point (12 atoms, 5×5×5 k-mesh): 40 s on 16 vCPUs (Intel Xeon).", "Our DFT code, r²SCAN single point with band energies (12 atoms, 5×5×5 k-mesh, bands at 4 k-points): 4 s on 4 vCPUs (AMD EPYC).", "Our DFT code, r²SCAN DFPT Γ-point phonons, permittivity and Born charges with their ground state (12 atoms, 108 k-points, further k-points of its own for the field's response): 57 s on 16 vCPUs (AMD EPYC).", "pydefect, finite-size charge corrections, 8 runs: 1 s each on 4 vCPUs (AMD EPYC), summing to 8 s.", "Its runs, timed or not, include those on the perfect crystal, and the semilocal search for the defect's structures."]}}